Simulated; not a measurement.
{"fragment": "MoF", "formula": "MoF", "covered_by": "N*, 9 in the cell, or 8.0 a nm²", "face": "Mo(110)", "about": "Part of a network of reactions for the thermal atomic layer deposition of Mo on itself. The slab was cut from the crystal at rev-vdW-DF2's lattice (a = 3.149 Å), and is 6.7 Å thick, with its lowest 50% of atoms held. In rev-vdW-DF2's tests of this slab with Cl, CO and an adatom, a finer k-mesh than the energies' moved an energy of adsorption by up to 0.03 eV (1.5%), a wider cell (where the site was the same) by 0.02 eV (0.8%), and more held layers by 0.02 eV (0.9%), where the percentages are of those energies' mean size. ", "method": "Plane-wave PAW DFT in our DFT code. rev-vdW-DF2 made the structures and vibrations, from starts that learned potentials proposed, and r²SCAN+rVV10, optB88-vdW and RPBE are single points on those structures. optB88-vdW is close kin to rev-vdW-DF2, so their agreement shows little. RPBE has no dispersion, so it binds large fragments too weakly, to the slab and to each other. A star marks what is adsorbed. Energies are electronic, with no zero-point energy unless they say so. PET-MAD ran with D3 dispersion. The slab is Mo64, with its lowest 32 atoms held, in a cell of 1.12 nm² by 25 Å, with a dipole correction. Its k-mesh is 2×2 shifted for structures and 3×3 for energies, which are extrapolated from a Gaussian smearing of 0.2 eV. Each energy had a search for lower electronic states. rev-vdW-DF2's also tested for a magnet, and the other methods have spin only where it found one. In a bond or a structure the slab's atoms are marked (s) and the layer's (l), and z is from the slab's highest atom under the layer alone. Atoms count as bonded within 1.22 times the sum of their covalent radii plus 0.1 Å, and hollows of different stacking aren't told apart. Wavenumbers are with the slab held still, so by the reduced mass the stretch of a bond to one of its atoms is too low, by up to about half where that atom is much the lighter. The layer is held still too, so the stretch of a heavy atom's bond to one of its light atoms can be several times too low. The layer's copies are spectators, and whatever the equation names is added to them. Every structure has that same count, which stay whole on the slab but are arranged anew, and its energy is taken against the layer alone, as its own search arranged it, which needn't be the lowest way. What is added can squeeze the spectators into the rest of a small cell, which can cost more than on a wide face at this coverage. Only a metal atom that is added, bare or in a complex, may bond to spectators, and not if one of its ligands is their like. Any other bond to one counts as another species, and so as another step. Whether such a layer would form, or last at a process's temperature, isn't tested here.", "the_layer_alone_in_rev-vdW-DF2": {"copies_by_their_bonds": {"N to 3 Mo": 6, "N to 4 Mo": 3}}, "known_errors": ["Against 9 binding energies of H, O and small molecules on Ru, Rh and Ir, derived from measurements, the mean absolute error was 0.33 eV (29% of the mean size) in rev-vdW-DF2, 0.49 (43%) in r²SCAN+rVV10, 0.33 (29%) in optB88-vdW and 0.29 (25%) in RPBE. In rev-vdW-DF2, all of them were too strong. RPBE's error is mostly that of NH₃ and two alkanes, which it binds too weakly or not at all. In rev-vdW-DF2, 7 differences between them of over 0.2 eV (0.61 on average) were 25% off, and 100% had the right sign. So rev-vdW-DF2 missed our pass mark (0.2 eV and 25%, with differences under 50% off and 85% right in sign). Trends between faces are barely tested. No measured case had a halogen, a precursor or a large ligand, or was on Mo or a compound.", "In all 26 whole reactions that were checked against tabulated enthalpies (of metal halides, carbonyls and RuO₄), all four methods put the way from the gaseous precursor to the film too far uphill, by a mean 1.6 to 1.9 eV a molecule (47% to 57% of the mean size). Their spread doesn't show this error, and how it's shared among the steps is unknown.", "That check is of clean faces. Among spectators only two values were checked, water's binding among O on Ru and CO's barrier to burning among O on Rh (with 0.44 of a layer, against the measured 0.5), and the mean absolute error was 0.18 eV (20% of the mean size) in rev-vdW-DF2, 0.33 (37%) in r²SCAN+rVV10, 0.18 (21%) in optB88-vdW and 0.27 (30%) in RPBE. These are too few for a pass.", "A lower arrangement may exist. A fragment that is no step's reactant has seldom had such a start.", "Of 161 random states and tops on covered faces, a search twice as long from another seed found one lower by over 0.1 eV for 29 (18%), by 1.12 eV at most, and only a higher one for 25. It found one for 1 of the 2 that had none.", "In 14 random cases with no spin in the narrower cells, VASP's r²SCAN+rVV10 gave the saddles' heights over their two ends within 0.008 eV of this program's on average (1.0% of their mean size), and 0.04 eV at worst."], "search": "The learned potential PET-MAD relaxed 56 starts, and then 32 changes to the lowest. Another learned potential relaxed the lowest again. DFT relaxed 5 of the proposed structures.", "reaction": "Mo(solid) + HF(g) → MoF* + 0.5 H2(g)", "its_energy_eV": {"covered": {"rev-vdW-DF2": -1.07, "r²SCAN+rVV10": -1.03, "optB88-vdW": -1.11, "RPBE": -0.79, "range": "0.32 eV, 32% of their mean size (0.08 eV without RPBE)", "signs": "agree"}, "clean": {"rev-vdW-DF2": -0.33, "r²SCAN+rVV10": -0.41, "optB88-vdW": -0.49, "RPBE": -0.34}}, "rise_from_the_clean_face_eV": {"rev-vdW-DF2": -0.73, "r²SCAN+rVV10": -0.62, "optB88-vdW": -0.62, "RPBE": -0.44, "range": "0.29 eV, 48% of their mean size (0.11 eV without RPBE)", "signs": "agree"}, "in_rev-vdW-DF2": {"bonded": "Mo to 4 Mo; Mo to a spectator's N (×2)", "bonded_on_the_clean_face": "Mo to 4 Mo", "bonds_to_the_slab_Å": {"Mo1–Mo(s)": [2.68, 2.71, 2.76, 3.2]}, "own_bonds_Å": {"Mo1–F2": 1.88}, "bader_charge_e": 0.78, "bader_charges_e": {"Mo1": 1.4, "F2": -0.62}, "work_function_eV": {"the_layer_alone": 5.47, "with_it": 5.44}, "wavenumbers_cm-1": "74 83 178 240 259 642", "to_the_nearest_spectators_Å": ["Mo1–N(l) 1.93", "Mo1–N(l) 1.95", "Mo1–N(l) 3.67"], "structure_Å": "Mo1 0.00 0.00 1.88; F2 0.63 -0.42 3.60; Mo(s) -0.50 -1.42 -0.33; Mo(s) -1.55 1.21 -0.05; Mo(s) 2.00 -1.67 0.03; Mo(s) 1.39 0.99 -0.23; N(l) -1.70 -0.59 1.16; N(l) 0.10 1.80 1.15; N(l) 3.14 -0.06 -0.02"}, "run_times": ["a search for a fragment's layers with the learned potential PET-MAD (86 atoms): 2,232 s on 16 vCPUs (AMD EPYC).", "anneals by molecular dynamics, and relaxations with a learned potential, and not DFT (73 atoms): 90 s on one shared H100.", "relaxations with a learned potential, and not DFT, 2 runs (73 to 75 atoms): 1 to 2 s each on one shared H100.", "rev-vdW-DF2 relaxation of a slab in our DFT code, 9 runs (73 to 75 atoms): 52 to 660 s each on 16 vCPUs (AMD EPYC, Intel Xeon).", "rev-vdW-DF2 single point on a slab in our DFT code, with a search for lower electronic states, 4 runs (73 to 75 atoms): 71 to 313 s each on 16 vCPUs (AMD EPYC, Intel Xeon).", "a search for a fragment's poses with the learned potential PET-MAD (66 atoms): 68 s on 16 vCPUs (AMD EPYC).", "a search for a fragment's poses among spectators with the learned potential PET-MAD (75 atoms): 254 s on 16 vCPUs (AMD EPYC).", "r²SCAN+rVV10 single point on a slab in our DFT code, with a search for lower electronic states, 2 runs (73 to 75 atoms): 188 to 482 s each on 16 vCPUs (AMD EPYC, Intel Xeon).", "optB88-vdW single point on a slab in our DFT code, with a search for lower electronic states, 2 runs (73 to 75 atoms): 66 to 101 s each on 16 vCPUs (Intel Xeon).", "RPBE single point on a slab in our DFT code, with a search for lower electronic states, 2 runs (73 to 75 atoms): 38 to 63 s each on 16 vCPUs (AMD EPYC, Intel Xeon).", "rev-vdW-DF2 force constants of an adsorbate by finite differences in our DFT code (75 atoms): 202 s on 16 vCPUs (AMD EPYC)."]}